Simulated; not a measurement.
{"formula": "Hf3Ti2Ge3", "space_group": "P6_3/mcm", "property": "electric field gradients and quadrupole couplings", "method": {"name": "r²SCAN", "program": "dft", "known_error": "In our tests on 74 crystals, 83 quadrupole couplings of various elements lay typically 10% from the measured ones, and within 25% four times in five, though small ones can be far off."}, "notes": ["The gradients are for atoms at rest. Vzz is the tensor's principal value of largest size. A coupling is the size of eQVzz/h, for the isotope's tabulated quadrupole moment Q (Stone, IAEA, INDC(NDS)-0833, 2021).", "Spin–orbit coupling is left out, which can move the gradients at and beside Hf. In our tests it moved some heavy elements' by next to nothing, and Bi's in Bi₂Se₃ by over half."], "caution": "Some of these results are doubtful; see the notes after them.", "structure": {"cell": {"a": 7.806, "c": 5.332}, "sites": [["Hf", "6g", 0.2508, 0, 0.25], ["Ti", "4d", "1/3", "2/3", 0], ["Ge", "6g", 0.6042, 0, 0.25]], "relaxed_in": "r²SCAN", "starting_structure": "a calculated one from the Open Quantum Materials Database"}, "values": {"sites": {"Hf": {"Vzz_1e21_V_per_m2": -12.3, "asymmetry": 0.5, "isotope": "177Hf", "quadrupole_coupling_size_MHz": 1002, "highest_NQR_line_MHz": 209}, "Ti": {"Vzz_1e21_V_per_m2": -1.06, "asymmetry": 0.0, "Vzz_axis": "along c (towards a neighbouring Ti)", "isotope": "49Ti", "quadrupole_coupling_size_MHz": 6.36, "highest_NQR_line_MHz": 1.36}, "Ge": {"Vzz_1e21_V_per_m2": 7.4, "asymmetry": 0.2, "isotope": "73Ge", "quadrupole_coupling_size_MHz": 35.1, "highest_NQR_line_MHz": 5.82}}}, "ground_state": {"method": "r²SCAN", "program": "dft", "energy_above_hull_meV_per_atom": 0, "magnetic_order": "none"}, "notes_on_the_results": {"notes": ["At Ti, a coarser mesh of k-points changes the gradient by 7%.", "At Hf and Ge, a coarser mesh of k-points may change the gradient by up to a quarter, or by 0.04 × 10²¹ V/m² where it is small."]}, "run_times": {"this_property": ["r²SCAN single point with electric field gradients (16 atoms, 768 k-points): 12 s on 16 vCPUs (AMD EPYC).", "r²SCAN single point with electric field gradients (16 atoms, 490 k-points): 37 s on 4 vCPUs (AMD EPYC).", "Together these used 5.7 vCPU-minutes."]}}